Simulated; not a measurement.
{"formula": "BiAlIrO6", "space_group": "P-31c", "property": "surface energy and work function", "of": {"face": "(1 0 -1 2)", "termination": "2 O, with 2 O at 0.19 Å and AlIr at 0.58 Å beneath it as cut"}, "method": {"name": "r²SCAN on a slab", "program": "dft", "known_error": "In our r²SCAN tests on four faces of Fe and Ni, work functions were 0.25 to 1.0 eV too low, and Fe's mean surface energy matched measurement; other magnets' are untested."}, "notes": ["The slab was started in the crystal's magnetic order, and no other was tried at the face.", "The surface stress is rough: in our test on one face of a metal, it went from 0.8 to 1.9 N/m with the mesh and the thickness.", "The moments are sizes, for each element's outermost atoms, however deep those lie. Each is within a sphere whose radius is about 0.4 of its atom's shortest bond, so a change in that bond at the face changes the value by that alone.", "The cut breaks 6.0 Bi–O (2.34 to 2.35 Å), 3.0 Al–O (1.90 Å) and 3.0 Ir–O (1.93 Å) bonds per nm², for the two new faces together.", "The slab is bare and stoichiometric. A learned potential (PET-OMat) chose its cut and starting positions, from which r²SCAN relaxed it. A reconstruction may have been missed, and no other thickness was tried.", "The values leave out spin–orbit coupling.", "The remaining notes are on the crystal's structure and ground state.", "The magnetic orders were compared without spin–orbit coupling, which is strong on Ir, and can change which is lowest.", "r²SCAN can choose the wrong magnetic order, or give one to a crystal that really has none."], "caution": "The crystal's structure or ground state is in some doubt; see the notes after the results.", "structure": {"cell": {"a": 5.059, "c": 9.834}, "sites": [["Bi", "2b", 0, 0, 0], ["Al", "2c", "1/3", "2/3", 0.25], ["Ir", "2d", "2/3", "1/3", 0.25], ["O", "12i", 0.0043, 0.3724, 0.1434]], "relaxed_in": "r²SCAN", "starting_structure": "a calculated one from the Alexandria database", "slab": {"atoms": 72, "thickness_A": 13.1, "surface_cell": {"a": 5.06, "b": 13.17, "gamma": 90.0}}}, "values": {"surface_energy_J_per_m2": 0.8, "work_function_eV": 6.23, "tensile_surface_stress_averaged_over_directions_N_per_m": -0.1, "outer_atoms_move_out_from_slab_middle_A": {"O": -0.12}, "moment_within_spheres_of_topmost_atoms_μB": {"Ir": 0.21}, "their_moment_within_spheres_in_the_crystal_μB": {"Ir": 1.01}}, "ground_state": {"method": "r²SCAN", "program": "dft", "energy_above_hull_meV_per_atom": 24, "magnetic_order": "antiferromagnetic"}, "notes_on_the_results": {"notes": ["The remaining notes are on the crystal's structure and ground state.", "Without a U, the gap in r²SCAN of a compound with moments on an open d shell can be several times too narrow."]}, "run_times": {"this_property": ["The learned potential PET-OMat, first guess at the structure, which DFT may not use (36 atoms): 12 s on 4 vCPUs (Intel Xeon).", "The learned potential PET-OMat, screening and relaxations of candidate slabs, 4 runs: from 2.0 min (at most 96 atoms, 1 face) to 15 min (at most 200 atoms, 9 faces) on 16 vCPUs (AMD EPYC), summing to 24 min.", "r²SCAN relaxation in a fixed cell, 4 runs (72 atoms, spin-polarised, cell with vacuum): from 3.7 min to 7.2 min (both of those: 32 k-points, 8 steps) on 16 vCPUs (AMD EPYC), summing to 21 min.", "r²SCAN single point, 7 runs (spin-polarised): from 81 s (36 atoms, 539 k-points) to 5.7 min (72 atoms, 66 k-points, cell with vacuum) on 16 vCPUs (AMD EPYC), summing to 25 min.", "r²SCAN single point with band energies (72 atoms, 66 k-points, bands at 22 k-points, spin-polarised, cell with vacuum): 5.7 min on 16 vCPUs (AMD EPYC).", "Together these used 20 vCPU-hours.", "These runs were for 4 cuts of its faces together."]}}